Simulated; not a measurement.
{"fragment": "AlH(CH3)2F", "formula": "AlC2H7F", "face": "IrAl(110)", "about": "Part of a network of reactions for the thermal atomic layer deposition of IrAl on itself. The slab was cut from the crystal at rev-vdW-DF2's lattice (a = 3.006 Å), and is 6.5 Å thick, with its lowest 50% of atoms held and Al and Ir outermost. In rev-vdW-DF2 it had the lowest surface energy, by only 1 to 3%, of 8 endings of 5 low-index faces that aren't polar, each in its smallest cell, at chemical potentials midway between those of the film's equilibria with its two neighbouring solids. In rev-vdW-DF2's tests of this slab with Cl, CO and an adatom, a finer k-mesh than the energies' moved an energy of adsorption by up to 0.04 eV (2.2%), a wider cell (where the site was the same) by 0.02 eV (1.0%), and more held layers by 0.08 eV (4.1%), where the percentages are of those energies' mean size.", "method": "Plane-wave PAW DFT. rev-vdW-DF2 made the structures and vibrations, from starts that learned potentials proposed, and r²SCAN+rVV10, optB88-vdW and RPBE are single points on those structures. optB88-vdW is close kin to rev-vdW-DF2, so their agreement shows little, and RPBE has no dispersion, so it binds large fragments too weakly. A star marks what is adsorbed. Each fragment is alone in its cell on a clean face, where a film that grows is crowded and rough. Energies are electronic, with no zero-point energy unless they say so. The slab is Al32Ir32, with its lowest 32 atoms held, in a cell of 1.02 nm² by 25 Å, with a dipole correction. Its k-mesh is 2×2 shifted for structures and 3×3 for energies, which are extrapolated from a Gaussian smearing of 0.2 eV. Each energy had a search for lower electronic states. rev-vdW-DF2's also tested for a magnet, and the other methods have spin only where it found one. Free molecules and solids were relaxed in rev-vdW-DF2 too, in cells and meshes of their own, and each method has one cutoff for them and the slab. Atoms count as bonded within 1.22 times the sum of their covalent radii plus 0.1 Å, and hollows of different stacking aren't told apart. Wavenumbers are with the slab held still, so by the reduced mass the stretch of a bond to one of its atoms is too low, by up to about half where that atom is much the lighter.", "search": "The learned potential PET-MAD relaxed 112 starts, which were made by docking it at random sites. It then tried 64 changes to the lowest. Another learned potential relaxed 144 more starts. DFT relaxed 5 of the proposed structures.", "known_errors": ["Against 9 binding energies of H, O and small molecules on Ru, Rh and Ir, derived from measurements, the mean absolute error was 0.33 eV (29% of the mean size) in rev-vdW-DF2, 0.49 (43%) in r²SCAN+rVV10, 0.33 (29%) in optB88-vdW and 0.29 (25%) in RPBE. In rev-vdW-DF2, all of them were too strong. RPBE's error is mostly that of NH₃ and two alkanes, which it binds too weakly or not at all. In rev-vdW-DF2, 7 differences between them of over 0.2 eV (0.61 on average) were 25% off, and 100% had the right sign. So rev-vdW-DF2 missed our pass mark (0.2 eV and 25%, with differences under 50% off and 85% right in sign). Trends between faces are barely tested. No measured case had a halogen, a precursor or a large ligand, or was on Mo or a compound.", "In all 26 whole reactions that were checked against tabulated enthalpies (of metal halides, carbonyls and RuO₄), all four methods put the way from the gaseous precursor to the film too far uphill, by a mean 1.6 to 1.9 eV a molecule (47% to 57% of the mean size). Their spread doesn't show this error, and how it's shared among the steps is unknown.", "A random 75 early fragments were searched again, about three times as hard and from another seed. In rev-vdW-DF2 that found a state over 0.1 eV lower (3% of a mean formation energy) in 6 of them, by at most 0.8 eV. The larger ones among them had had about 50 to 65 starts on PET-MAD, where later ones have 112."], "first_starts_that_became_something_else_on_PET-MAD": {"Al(CH3)2F* + H*": 51, "AlH(CH3)F* + CH3*": 6, "Al(CH3)F* + CH3* + H*": 4, "AlH(CH3)2* + F*": 3, "others": 1}, "formation_energy_eV": {"reaction": "Al(solid) + 2 CH4(g) + HF(g) → AlH(CH3)2F* + H2(g)", "rev-vdW-DF2": -2.69, "r²SCAN+rVV10": -3.11, "optB88-vdW": -2.83, "RPBE": -1.48, "range": "1.63 eV, 64% of their mean size (0.42 eV without RPBE)", "signs": "agree"}, "in_rev-vdW-DF2": {"bonded": "Al to 2 Al and 2 Ir; C to 1 Ir; F to 1 Al; H to 1 Ir", "bonds_to_the_slab_Å": {"Al1–Ir(s)": [2.55, 2.58], "Al1–Al(s)": [2.79, 3.08], "C6–Ir(s)": [2.25], "F10–Al(s)": [1.91], "H11–Ir(s)": [1.64]}, "own_bonds_Å": {"Al1–C2": 1.95, "Al1–C6": 2.33, "Al1–F10": 1.82}, "bader_charge_e": 0.07, "bader_charges_e": {"Al1": 2.27, "C2": -0.71, "C6": -0.38, "F10": -0.95}, "work_function_eV": {"clean": 5.22, "with_it": 4.87}, "d_band_centre_of_the_bonded_atoms_when_clean_eV": -1.69, "largest_move_of_a_slab_atom_Å": 0.25, "structure_Å": "Al1 0.00 0.00 1.97; C2 -0.97 0.17 3.65; H3 -0.32 0.45 4.49; H4 -1.77 0.93 3.57; H5 -1.46 -0.79 3.91; C6 1.21 1.98 2.14; H7 1.96 2.78 2.08; H8 1.68 1.24 2.81; H9 0.35 2.42 2.66; F10 1.49 -1.04 2.06; H11 -0.89 -1.78 1.38; Al(s) -1.83 1.40 -0.08; Al(s) 1.80 -1.15 0.18; Ir(s) -0.99 -1.11 -0.10; Ir(s) 0.83 1.44 -0.01"}, "doubts": ["Some of these results are doubtful; see the notes after them."], "notes_on_the_results": {"doubts": ["In DFT 2 of its 5 starts didn't stay whole, and the lowest of those became Al(CH3)2F* + H*, so this minimum may be a high and short-lived one, whose energy is no guide to how strongly the face binds it."]}, "run_times": ["a search for a fragment's poses with the learned potential PET-MAD (75 atoms): 717 s on 16 vCPUs (Intel Xeon).", "relaxations with a learned potential, and not DFT (75 atoms): 27 s on one shared H100.", "rev-vdW-DF2 relaxation of a slab, 6 runs (64 to 75 atoms): 18 to 270 s each on 16 vCPUs (AMD EPYC, Intel Xeon).", "rev-vdW-DF2 single point on a slab, with a search for lower electronic states, 3 runs (64 to 75 atoms): 13 to 310 s each on 16 vCPUs (AMD EPYC, Intel Xeon).", "r²SCAN+rVV10 single point on a slab, with a search for lower electronic states, 2 runs (64 to 75 atoms): 79 to 104 s each on 16 vCPUs (AMD EPYC).", "optB88-vdW single point on a slab, with a search for lower electronic states, 2 runs (64 to 75 atoms): 30 to 50 s each on 16 vCPUs (AMD EPYC, Intel Xeon).", "RPBE single point on a slab, with a search for lower electronic states, 2 runs (64 to 75 atoms): 19 to 36 s each on 16 vCPUs (AMD EPYC).", "rev-vdW-DF2 force constants of an adsorbate by finite differences in the DFT code, 2 runs (75 atoms): 264 to 580 s each on 16 vCPUs (AMD EPYC, Intel Xeon)."]}